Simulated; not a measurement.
{"formula": "LaNiAgSn2", "space_group": "P4/nmm", "property": "relaxed structure and formation energy", "method": {"name": "r²SCAN", "program": "dft", "known_error": "On alloys and other crystals with few anions or none in our tests, it missed measured formation enthalpies by 0.05 eV per atom and volumes by 1.5% on average. Its competing phases and elements may have used any of our builds. Put on one zero, their energies agreed within 0.13 meV per atom in nine of ten, but about one magnetic run in fifty ended in another state."}, "notes": ["A learned potential took the relaxation's first steps, and DFT finished it. No distortion of lower symmetry was looked for, except any that an order of spins or orbitals brings, so the crystal may be unstable against one.", "The values with spin–orbit coupling rest on a further run, with no atom moved. All the others leave it out.", "The hull is built from a list of measured and predicted phases of these elements, in the same method. Most of those were relaxed by a learned potential and then loosely by DFT, which in a few left the potential's cell as it was.", "In our tests the cohesive energies of 22 transition metals missed by 0.4 eV per atom on average, and a compound carries its elements' errors in proportion.", "The states at the Fermi level are averaged over about 0.1 eV.", "A label such as Sn1 counts that element's sites, in the structure's order.", "The formation energy is relative to double hcp La, ferromagnetic fcc Ni, fcc Ag and grey Sn.", "Our list of phases has no other structure of this formula, so none was compared.", "r²SCAN puts grey tin, the reference for Sn, about 0.1 eV per atom too far below white tin, the metal (against the real difference in Mehl et al., arXiv:2010.07168). So a metal's formation energy can be about 0.1 eV too high for each Sn atom, as our fit to measured intermetallics also finds, with a wide scatter. That changes its energy above the hull only where elemental Sn is a competing phase."], "structure": {"origin_choice": 2, "cell": {"a": 4.541, "c": 10.727}, "sites": [["La", "2c", 0.25, 0.25, 0.2585], ["Ni", "2c", 0.25, 0.25, 0.6124], ["Ag", "2a", 0.75, 0.25, 0], ["Sn", "2b", 0.75, 0.25, 0.5], ["Sn", "2c", 0.25, 0.25, 0.8451]], "relaxed_in": "r²SCAN", "before_relaxation": {"source": "a calculated one from the Open Quantum Materials Database", "space_group": "P4/nmm", "origin_choice": 2, "cell": {"a": 4.565, "c": 10.771}, "sites": [["La", "2c", 0.25, 0.25, 0.2586], ["Ni", "2c", 0.25, 0.25, 0.6134], ["Ag", "2a", 0.75, 0.25, 0], ["Sn", "2b", 0.75, 0.25, 0.5], ["Sn", "2c", 0.25, 0.25, 0.8453]]}}, "values": {"formation_energy_eV_per_atom": -0.576, "energy_above_hull_meV_per_atom": 0, "cohesive_energy_eV_per_atom": 4.17, "band_gap_eV": 0.0, "states_at_fermi_level_per_eV_per_atom": 0.38, "unenhanced_sommerfeld_coefficient_mJ_per_K2_per_mol_of_atoms": 0.9, "density_g_per_cm3": 8.15, "volume_Å3_per_atom": 22.12, "magnetic_order": "none", "formation_energy_with_spin_orbit_eV_per_atom": -0.577, "band_gap_with_spin_orbit_eV": 0.0, "states_at_fermi_level_with_spin_orbit_per_eV_per_atom": 0.38, "dimensions_of_bonding": 3, "is_polar": false, "nearest_neighbours_Å": {"Ni–Sn": 2.5, "Ag–Sn": 2.81, "La–Sn": 3.4}, "neighbours": {"La": "8 Sn (4 at 3.40 and 4 at 3.44 Å), 4 Ni at 3.50 Å and 4 Ag at 3.58 Å", "Ni": "5 Sn (1 at 2.50 and 4 at 2.57 Å) and 4 La at 3.50 Å", "Ag": "4 Sn at 2.81 Å, 4 Ag at 3.21 Å and 4 La at 3.58 Å", "Sn1": "4 Ni at 2.57 Å, 4 Sn at 3.21 Å and 4 La at 3.44 Å", "Sn2": "1 Ni at 2.50 Å, 4 Ag at 2.81 Å and 4 La at 3.40 Å"}, "lowest_mixture_of_other_formulas": [{"formula": "LaNiSn2", "space_group": "Cmcm", "share_of_atoms": 0.8, "formation_energy_eV_per_atom": -0.698, "structure_is_from": "the Materials Project"}, {"formula": "Ag", "share_of_atoms": 0.2}], "energy_above_that_mixture_meV_per_atom": -18}, "notes_on_the_results": {"notes": ["The relaxed crystal is itself among the listed phases, one from OQMD.", "No lower state came from starting with parallel or opposed spins."]}, "run_times": {"relaxation_and_ground_state": ["The learned potential PET-OMat, first guess at the structure, which DFT may not use (10 atoms): 9 s on 4 vCPUs (AMD EPYC).", "r²SCAN single point, 9 runs: from 8 s (10 atoms, 144 k-points, light settings) to 25 s (20 atoms, 72 k-points, spin-polarised, light settings) on 4 vCPUs (AMD EPYC), summing to 2.5 min.", "r²SCAN single point, 2 runs (20 atoms, 72 k-points, spin-polarised, light settings): 19 to 22 s each on 16 vCPUs (AMD EPYC).", "r²SCAN relaxation (10 atoms, 192 k-points, 4 steps): 12 s on 16 vCPUs (AMD EPYC).", "r²SCAN single point with band energies (10 atoms, 196 k-points, bands at 121 k-points): 12 s on 16 vCPUs (AMD EPYC).", "r²SCAN single point with density of states (10 atoms, 147 k-points, 1,176-point k-mesh for the density of states): 10 s on 16 vCPUs (AMD EPYC).", "r²SCAN+SOC single point with density of states (10 atoms, 147 k-points, 1,176-point k-mesh for the density of states): 42 s on 16 vCPUs (AMD EPYC).", "Together these used 42 vCPU-minutes."]}}